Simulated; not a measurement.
{"formula": "Hg2Mo2TeO9", "space_group": "P2_1/c", "property": "orbital make-up of the electronic states", "method": {"name": "r²SCAN, with Löwdin's projections of the states", "program": "our DFT code", "known_error": "In our tests on 61 crystals, our DFT code and VASP agreed within 0.05 eV on a centre and 1 point on a share nine times in ten, but another choice of orbitals often changes a share by 10 to 60% of itself, and typically moves a centre by 0.1 eV, or by 0.3 for an early metal's d and 0.7 for a metal's p."}, "notes": ["Our DFT code projects the states on free atoms' orbitals, made orthogonal by Löwdin's method, and our own script averages over energy, so counts and shares are approximate.", "A shell's centre is the mean energy of the middle 80% of its filled states, over all its element's atoms, and its marks are the means around their 10% and 90% points. Its count includes its share of the bonds, so a formally empty shell has one too.", "What a shell has below the lowest energy that is counted, as in the 2s bands of N, O and F, is left out, so its count can be short.", "Energies are from the valence-band top, and states are counted down to −12 eV, or −17 for Hg 5d and Te 5s. A shell may have gaps between its marks, so its centre is a mean and needn't be a level. Weight in a distant band can pull a mark far out, and the centre too.", "The shares of the highest filled and the lowest empty state are means over any states that are degenerate with them. Those within 0.3 eV can differ, since a flatter band nearby can outweigh that state.", "These states are calculated without spin–orbit coupling, which would split Hg 5d and Te 5p.", "The remaining notes are on the crystal's structure and ground state.", "The gap in r²SCAN is typically 20 to 30% too narrow, by our tests."], "caution": "Some of these results are doubtful; see the notes after them.", "structure": {"cell": {"a": 9.625, "b": 7.745, "c": 11.361, "beta": 93.01}, "sites": [["Hg", "4e", 0.0457, 0.1502, 0.0749], ["Hg", "4e", 0.155, 0.5281, 0.3118], ["Mo", "4e", 0.2518, 0.0509, 0.3756], ["Mo", "4e", 0.3361, 0.7378, 0.5948], ["Te", "4e", 0.4264, 0.2124, 0.6959], ["O", "4e", 0.1079, 0.5738, 0.848], ["O", "4e", 0.1608, 0.7345, 0.1125], ["O", "4e", 0.1965, 0.2006, 0.4802], ["O", "4e", 0.2338, 0.1843, 0.234], ["O", "4e", 0.3458, 0.5051, 0.2217], ["O", "4e", 0.3435, 0.563, 0.5039], ["O", "4e", 0.3672, 0.5848, 0.979], ["O", "4e", 0.3771, 0.6236, 0.7489], ["O", "4e", 0.4507, 0.2077, 0.3558]], "relaxed_in": "r²SCAN", "starting_structure": "a calculated one from the Materials Cloud three-dimensional crystals database, as copied in the data set Massive Atomic Diversity"}, "values": {"filled_shells": {"Hg 5d": {"electrons_per_atom": 9.9, "centre_eV": -5.44, "lower_mark_eV": -6.8, "upper_mark_eV": -3.9}, "Mo 4d": {"electrons_per_atom": 3.4, "centre_eV": -4.76, "lower_mark_eV": -6.3, "upper_mark_eV": -3.1}, "Te 5s": {"electrons_per_atom": 1.4, "centre_eV": -8.57, "lower_mark_eV": -10.3, "upper_mark_eV": -1.4}, "Te 5p": {"electrons_per_atom": 1.8, "centre_eV": -4.56, "lower_mark_eV": -6.7, "upper_mark_eV": -1.6}, "O 2p": {"electrons_per_atom": 4.8, "centre_eV": -3.21, "lower_mark_eV": -6.0, "upper_mark_eV": -1.4}}, "shares_within_0.3_eV_of_the_valence_band_top_percent": {"O 2p": 32, "Hg 5d": 4, "Mo 4d": 4, "Te 5p": 1, "Te 5s": 1, "the rest": 57}, "shares_within_0.3_eV_of_the_conduction_band_bottom_percent": {"Mo 4d": 54, "O 2p": 27, "Te 5p": 2, "Hg 5d": 1, "the rest": 16}, "shares_of_the_highest_filled_state_percent": {"O 2p": 42, "Hg 5d": 5, "Mo 4d": 2, "Te 5p": 1, "Te 5s": 1, "the rest": 49}, "shares_of_the_lowest_empty_state_percent": {"Mo 4d": 51, "O 2p": 24, "Te 5p": 3, "Hg 5d": 1, "the rest": 21}}, "ground_state": {"method": "r²SCAN", "program": "our DFT code", "energy_above_hull_meV_per_atom": 3, "magnetic_order": "none"}, "notes_on_the_results": {"notes": ["The rest of the states lies in shells that aren't named, such as most elements' outer s, or in no orbital, as between the atoms. At the valence-band top it is so large that the named shells are a poor description. Most metals' empty p shells aren't projected on, so their neighbours' counts and shares take in part of that weight."]}, "run_times": {"this_property": ["Our DFT code, r²SCAN single point with density of states (56 atoms, 36 k-points, 210-point k-mesh for the density of states): 5.8 min on 16 vCPUs (Intel Xeon)."]}}